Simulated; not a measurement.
{"formula": "RbCaCoCl5", "space_group": "C2/c", "property": "band gap", "method": {"name": "HSE06, without phonons or spin–orbit coupling", "program": "dft", "known_error": "In our tests on 44 magnetic insulators of 3d metals, HSE06 missed the measured gap, mostly an edge of absorption, by 0.7 eV on average, and was usually too wide."}, "notes": ["HSE06's band edges were sought on its k-mesh, at points where the ground state's bands lie at or near their edges, and where its own levels pointed to a narrower gap. So a place that symmetry doesn't fix is usually taken from those bands, and is only rough.", "Excitations within a partly filled d shell can absorb light far below this gap.", "Coordinates of k are in the reciprocal axes of the conventional cell.", "The remaining notes are on the crystal's structure and ground state.", "r²SCAN+U+rVV10 can choose the wrong magnetic order, or give one to a crystal that really has none."], "caution": "The crystal's structure or ground state is in some doubt; see the notes after the results.", "values": {"band_gap_eV": 4.77, "gap_type": "direct", "valence_top_at": "near k = (0.2, 1, −0.25)", "conduction_bottom_at": "near k = (0.2, 1, −0.25)", "least_direct_gap_eV": 4.77, "sizes_of_the_largest_moments_within_atomic_spheres_μB": {"Co": 2.62}}, "structure": {"cell": {"a": 8.847, "b": 11.954, "c": 9.573, "beta": 112.72}, "sites": [["Rb", "4e", 0, 0.3494, 0.25], ["Ca", "4a", 0, 0, 0], ["Co", "4e", 0, 0.685, 0.25], ["Cl", "4e", 0, 0.0866, 0.25], ["Cl", "8f", 0.1154, 0.2089, 0.6195], ["Cl", "8f", 0.1806, 0.4249, 0.9369]], "relaxed_in": "r²SCAN+U+rVV10 (U = 2.3 eV on Co)", "starting_structure": "a calculated one from the Alexandria database"}, "ground_state": {"method": "r²SCAN+U+rVV10", "program": "dft", "energy_above_hull_meV_per_atom": 41, "band_gap_eV": 3.75, "magnetic_order": "ferromagnetic", "kind_of_order_is_decided_in_this_method": false}, "notes_on_the_results": {"notes": ["Both edges belong to the minority spin.", "The remaining notes are on the crystal's structure and ground state.", "The magnetic order is undecided, since the lowest states are too close to rank with confidence.", "The gap depends on the order: in r²SCAN+U+rVV10 and on the same k-points, another state, with opposed spins and no net moment, has a gap that is 0.08 eV wider."]}, "run_times": {"this_property": ["HSE06 single point with band energies (16 atoms, 18 k-points, bands at 6 k-points, spin-polarised): 98 s on 16 vCPUs (Intel Xeon)."]}}